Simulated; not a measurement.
{"formula": "NdN", "space_group": "Fm-3m", "property": "relaxed structure and ground state", "method": {"name": "LDA", "program": "our DFT code", "in_general": "The crystal is relaxed with density functional theory in our DFT code, a plane-wave PAW code, using LDA, the local density approximation, with spin. DFT starts from a learned potential's guess (PET-MAD or PET-OMat) where that lies near the starting structure, and from the starting structure too where the guess goes far. A few collinear magnetic orders are tried wherever a moment survives, and the relaxation keeps the starting symmetry unless such an order lowers it. All this is at 0 K, for perfectly ordered crystals, without zero-point energy, spin–orbit coupling, a Hubbard U or long-range dispersion forces.", "caveats": ["Holding 4f in the core can leave false steps in formation energy against La and Lu, which keep it in the valence. We haven't measured them in LDA. A frozen 4f shell overstates the lanthanides' contraction. In our r²SCAN tests against measured cells, insulators' volumes were typically 2% too large with Pr or Nd and 1 to 2% too small with Dy to Tm, against 0.5% too large with Y, La or Lu.", "Its PAW files were made for PBE, and in tests two programs' LDA formation energies typically differed by 0.01 eV per atom, and by 0.02 in oxides.", "Our PAW files hold the 4f electrons of Nd in the core, as those of a trivalent ion, so its 4f moments and levels are left out unless a method treats that shell by name."]}, "notes": ["Nd is calculated as trivalent, with its 4f electrons held in the core, so their moment and levels are left out. Its PAW file is pslibrary's, regenerated by Quantum ESPRESSO 7.5's atomic code with an added f projector that was set by agreement with VASP.", "Holding 4f in the core can leave false steps in formation energy against La and Lu, which keep it in the valence. We haven't measured them in LDA. A frozen 4f shell overstates the lanthanides' contraction. In our r²SCAN tests against measured cells, insulators' volumes were typically 2% too large with Pr or Nd and 1 to 2% too small with Dy to Tm, against 0.5% too large with Y, La or Lu."], "structure": {"cell": {"a": 5.073}, "sites": [["Nd", "4a", 0, 0, 0], ["N", "4b", 0.5, 0.5, 0.5]], "relaxed_in": "LDA", "starting_structure": "a measured one from the Crystallography Open Database", "before_relaxation": {"space_group": "Fm-3m", "cell": {"a": 5.132}, "sites": [["Nd", "4a", 0, 0, 0], ["N", "4b", 0.5, 0.5, 0.5]]}}, "values": {"volume_Å3_per_atom": 16.32, "density_g_per_cm3": 8.05, "formation_energy_eV_per_atom": -1.615, "band_gap_eV": 0.0, "magnetic_order_without_4f_moments": "none"}, "measured": ["Measured at an unlisted temperature: a = 5.132 Å (Monatshefte für Chemie 111, 945, 1980; COD 1537963). The relaxed volume is 3.4% smaller."], "notes_on_the_results": {"notes": ["Relaxed NdN: space group Fm-3m, 2 atoms in the primitive cell, 16.32 Å³ per atom, 8.05 g/cm³", "Neighbours: Nd has 6 N at 2.54 Å and 12 Nd at 3.59 Å [NdN₆ octahedron]. N has 6 Nd at 2.54 Å.", "Formation energy: −1.615 eV per atom, from double hcp Nd (space group P6_3/mmc) and N₂ molecules.", "Magnetism: no moments. No lower state came from starting with parallel spins. Nd's 4f moment is left out, since its 4f electrons are held in the core.", "Band gap (LDA): none, as the valence and conduction bands overlap, by at least 0.12 eV. The density of states at the Fermi level, averaged over about 0.1 eV, is 0.05 per eV per atom."]}, "run_times": {"this_calculation": ["Our DFT code, LDA single point, 4 runs (2 atoms): from 1 s (7×7×7 k-mesh, spin-polarised) to 1 s (12×12×12 k-mesh, spin-polarised, light settings) on 4 vCPUs (AMD EPYC), summing to 4 s.", "Our DFT code, LDA relaxation, 2 runs (2 atoms): 4 s (14×14×14 k-mesh, 5 steps) and 6 s (19×19×19 k-mesh, 4 steps) on 4 vCPUs (AMD EPYC).", "Our DFT code, LDA single point with band energies, 4 runs (2 atoms, 11×11×11 k-mesh): from 1 s (bands at 12 k-points) to 2 s (bands at 625 k-points) on 4 vCPUs (AMD EPYC), summing to 6 s.", "Together these used 80 vCPU-seconds."]}}